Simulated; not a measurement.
{"formula": "In4SnS7", "space_group": "Pc", "property": "refractive index and optical absorption", "method": {"name": "r²SCAN+rVV10 by independent particles, moved to HSE06's gap, without excitons, local fields, phonons or spin–orbit coupling", "program": "dft", "known_error": "In our tests on 54 crystals with direct gaps over 1.2 eV, it missed the refractive index measured below the gap by 3% on average, while Abbe numbers were about a quarter too high, and absorption near the edge was often only half the measured."}, "notes": ["The onsets share the error of HSE06's gap. In our tests on 150 semiconductors to which it gave 1 to 4 eV, HSE06 missed the measured gap by 0.3 eV on average, and was up to about 1 eV too narrow in ionic ones.", "The remaining notes are on the crystal's structure and ground state.", "The gap in r²SCAN+rVV10 is typically 20 to 30% too narrow, by our tests."], "structure": {"cell": {"a": 7.735, "b": 6.812, "c": 13.217, "beta": 108.24}, "sites": [["In", "2a", 0, 0.071, 0], ["In", "2a", 0.2598, 0.415, 0.5164], ["In", "2a", 0.3919, 0.26, 0.2541], ["In", "2a", 0.5151, 0.0849, 0.0058], ["Sn", "2a", 0.8715, 0.3522, 0.2113], ["S", "2a", 0.1021, 0.0708, 0.2003], ["S", "2a", 0.2178, 0.2536, 0.9284], ["S", "2a", 0.3756, 0.3972, 0.7071], ["S", "2a", 0.506, 0.2631, 0.4535], ["S", "2a", 0.6303, 0.0727, 0.2047], ["S", "2a", 0.7421, 0.2934, 0.9684], ["S", "2a", 0.9619, 0.2643, 0.4304]], "relaxed_in": "r²SCAN+rVV10", "starting_structure": "a guess, made by putting other elements into another crystal's structure, and relaxing or resizing it with learned potentials"}, "values": {"refractive_index_at_long_wavelengths": 2.38, "electronic_permittivity": 5.64, "refractive_index_at_589_nm": 2.54, "refractive_index_at_589_nm_by_polarisation": {"along a": 2.5, "along b": 2.51, "perpendicular to the ab plane": 2.59}, "birefringence_at_long_wavelengths": 0.062, "birefringence_at_589_nm": 0.087, "abbe_number": null, "onset_of_direct_absorption_at_1_per_μm_eV": 2.88, "onset_above_band_gap_eV": 0.29, "onset_of_direct_absorption_at_10_per_μm_eV": 3.45, "direct_absorption_at_589_nm_per_μm": 0, "efficiency_of_an_ideal_solar_cell_0.5_μm_thick_by_direct_absorption_percent": 6.2}, "ground_state": {"method": "r²SCAN+rVV10", "program": "dft", "energy_above_hull_meV_per_atom": 65, "magnetic_order": "none"}, "notes_on_the_results": {"notes": ["Every transition is moved up by 0.50 eV, which makes the least direct gap 2.71 eV, as in HSE06. The band gap in HSE06 is 2.59 eV, and without phonons nothing is absorbed between the two.", "The transition across r²SCAN+rVV10's least direct gap, at Γ, is weak: its Kane energy 2|p|²/m is 0.62 eV, as a mean over polarisations. The first transition at that point whose mean Kane energy is 1 eV or more lies 0.18 eV higher.", "Some polarisation reaches 1 per μm at 2.74 eV, and at 2.97 eV all of them do, a spread of 0.23 eV. The first polarisation lies along b and the last at 47° from a, 90° apart.", "Up to 10 eV, the mean ε₂, smoothed, has a peak of 8.5 at 5.8 eV.", "The mean index rises by 0.1508 from 656 to 486 nm, for an Abbe number of 10.2, which doesn't count, since the crystal absorbs at or near those wavelengths.", "Sunlight (AM1.5G) offers 5.2 mA/cm² above the band gap of 2.59 eV, of which a film 500 nm thick on a mirror, with no reflection at its front, absorbs 2.9 by direct transitions. With only the radiative loss of a perfect absorber with that gap, a film's efficiency would be 6.2%."]}, "run_times": {"this_property": ["HSE06 single point with band energies (24 atoms, 18 k-points, bands at 6 k-points): 41 s on 32 vCPUs (AMD EPYC).", "r²SCAN+rVV10 single point with independent-particle optics, 2 runs (24 atoms, 36 k-points): 41 s (1 k-point for the optics, 44 empty bands) and 8.9 min (118 empty bands) on 16 vCPUs (AMD EPYC).", "Together these used 2.9 vCPU-hours."]}}